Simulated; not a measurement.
{"formula": "Y2Pd21Si6", "space_group": "Fm-3m", "property": "relaxed structure and formation energy", "method": {"name": "r²SCAN", "program": "dft", "known_error": "On alloys and other crystals with few anions or none in our tests, it missed measured formation enthalpies by 0.05 eV per atom and volumes by 1.5% on average. Its competing phases and elements may have used any of our builds. Put on one zero, their energies agreed within 0.13 meV per atom in nine of ten, but about one magnetic run in fifty ended in another state."}, "notes": ["A learned potential took the relaxation's first steps, and DFT finished it. No distortion of lower symmetry was looked for, except any that an order of spins or orbitals brings, so the crystal may be unstable against one.", "The hull is built from a list of measured and predicted phases of these elements, in the same method. Most of those were relaxed by a learned potential and then loosely by DFT, which in a few left the potential's cell as it was.", "In our tests the cohesive energies of 22 transition metals missed by 0.4 eV per atom on average, and a compound carries its elements' errors in proportion.", "The states at the Fermi level are averaged over about 0.1 eV.", "A label such as Pd1 counts that element's sites, in the structure's order.", "The formation energy is relative to hcp Y (ferromagnetic in r²SCAN, unlike the real metal; the moments lower that metal by about 40 meV per Y atom), fcc Pd (ferromagnetic in r²SCAN, unlike the real metal; the moments lower that metal by about 10 meV per Pd atom) and diamond Si.", "Our list of phases has no other structure of this formula, so none was compared."], "structure": {"cell": {"a": 12.144}, "sites": [["Y", "8c", 0.25, 0.25, 0.25], ["Pd", "4a", 0, 0, 0], ["Pd", "32f", 0.3841, 0.3841, 0.3841], ["Pd", "48h", 0, 0.1724, 0.1724], ["Si", "24e", 0.2645, 0, 0]], "relaxed_in": "r²SCAN", "before_relaxation": {"source": "a calculated one from the Alexandria database", "space_group": "Fm-3m", "cell": {"a": 12.249}, "sites": [["Y", "8c", 0.25, 0.25, 0.25], ["Pd", "4a", 0, 0, 0], ["Pd", "32f", 0.3839, 0.3839, 0.3839], ["Pd", "48h", 0, 0.1721, 0.1721], ["Si", "24e", 0.2653, 0, 0]]}}, "values": {"formation_energy_eV_per_atom": -0.733, "energy_above_hull_meV_per_atom": 1, "cohesive_energy_eV_per_atom": 4.95, "band_gap_eV": 0.0, "states_at_fermi_level_per_eV_per_atom": 0.47, "unenhanced_sommerfeld_coefficient_mJ_per_K2_per_mol_of_atoms": 1.1, "density_g_per_cm3": 9.57, "volume_Å3_per_atom": 15.44, "magnetic_order": "none", "dimensions_of_bonding": 3, "is_polar": false, "nearest_neighbours_Å": {"Pd–Si": 2.37, "Pd–Pd": 2.67, "Y–Pd": 2.82}, "neighbours": {"Y": "16 Pd (4 at 2.82 and 12 at 3.32 Å)", "Pd1": "12 Pd at 2.96 Å and 6 Si at 3.21 Å", "Pd2": "3 Si at 2.46 Å, 9 Pd (3 at 2.81 and 6 at 3.01 Å) and 1 Y at 2.82 Å", "Pd3": "2 Si at 2.37 Å (146° apart), 10 Pd (1 at 2.67, 5 at 2.96 and 4 at 3.01 Å) and 2 Y at 3.32 Å", "Si": "9 Pd (4 at 2.37, 4 at 2.46 and 1 at 3.21 Å)"}, "lowest_mixture_of_other_formulas": [{"formula": "Pd3Si", "space_group": "Pnma", "share_of_atoms": 0.448, "formation_energy_eV_per_atom": -0.608, "structure_is_from": "the Materials Project"}, {"formula": "YPd5Si", "space_group": "P4/mmm", "share_of_atoms": 0.302, "formation_energy_eV_per_atom": -0.836, "structure_is_from": "Alexandria"}, {"formula": "Y3Pd20Si6", "space_group": "Fm-3m", "share_of_atoms": 0.25, "formation_energy_eV_per_atom": -0.834, "structure_is_by_analogy": true}], "energy_above_that_mixture_meV_per_atom": 1}, "notes_on_the_results": {"notes": ["The relaxed crystal is itself among the listed phases, one built by analogy with a form of Ce₂Pd₂₁Si₆.", "No lower state came from starting with parallel spins."]}, "run_times": {"relaxation_and_ground_state": ["The learned potential PET-MAD, first guess at the structure, which DFT may not use (29 atoms): 17 s on 4 vCPUs (Intel Xeon).", "r²SCAN single point, 4 runs (29 atoms): from 21 s (4×4×4 k-mesh, light settings) to 42 s (4×4×4 k-mesh, spin-polarised, light settings) on 4 vCPUs (Intel Xeon), summing to 2.2 min.", "r²SCAN single point (29 atoms, 6×6×6 k-mesh): 18 s on 16 vCPUs (Intel Xeon).", "r²SCAN relaxation (29 atoms, 5×5×5 k-mesh, 4 steps): 18 s on 16 vCPUs (Intel Xeon).", "r²SCAN single point with band energies (29 atoms, 5×5×5 k-mesh, bands at 29 k-points): 8 s on 16 vCPUs (AMD EPYC).", "Together these used 22 vCPU-minutes."]}}